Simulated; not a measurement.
{"molecule": "V(NtBu)Cl3", "what": "The cross section and rate for the ionisation of (tert-butylimido)trichlorovanadium by electrons, with its polarisability, in the gas", "formula": "C4H9Cl3NV", "ligands": {"NtBu": "tert-butylimido"}, "about": "Each species is calculated as one molecule in vacuum, in its lowest form found. Molecules are chosen to fill series, and some have never been made.", "series": ["The ions of M(NtBu)Cl3, in the gas", "The ions of V(NtBu)X3, in the gas"], "method": {"structure": "The lowest form found of the neutral, a singlet, from starts that the learned potential OrbMol-v2 proposed. It was relaxed in ωB97X-D3(BJ), in PySCF.", "cross_section": "The binary-encounter-Bethe (BEB) model of Kim and Rudd (Phys. Rev. A 50, 3954), a formula with no fitted constant, on the binding and kinetic energies of Hartree–Fock orbitals from PySCF 2.15.1. Those are in def2-TZVP. The level with the largest share (93%) of the orbital that ωB97X-D3(BJ)'s ion lacks is moved to ωB97M-V's vertical ionisation energy, as is any that lies above that, and the others keep Hartree–Fock's energies, which are often too deep. The rates depend strongly on those levels, so they're rougher than the peak. It's the total over all the ions that a collision gives, but leaves out excitation followed by autoionisation. Orbitals of like energies are listed together. Atoms beyond Ne have that basis uncontracted, and SBKJC core potentials, after Huo and Kim (Chem. Phys. Lett. 319, 576). Ionisation from those cores is left out.", "on_G₀W₀'s_levels": "The same sum, on ωB97X-D3(BJ)'s orbitals in that basis, with their binding energies from PySCF's G₀W₀ (density-fitted, by analytic continuation), and with no level moved. Each estimates a band of the photoelectron spectrum, without spin–orbit coupling, though beyond about 20 eV a real band often breaks up into satellites. Levels that DFT puts deeper than 40 eV only keep DFT's energies, and are marked so. A level's make-up is Löwdin's, in the free atoms' orbitals.", "dipole_and_polarisability": "ωB97M-V without its VV10 term, in PySCF, with all electrons in x2c-TZVPPall and diffuse functions. The polarisability is the electronic part alone, from the dipole in small static fields."}, "checks_against_measurements": ["On 1 measured peak cross section of a transition metal's compound, BEB on Hartree–Fock's levels is off by 0.30 Å² (2.0%), but that is too few to judge. BEB on G₀W₀'s levels is off by 9.7%.", "The rates, and the cross sections away from the peak, aren't checked.", "On 23 measured first photoelectron bands of transition metals' compounds (mostly closed shells), G₀W₀ is off by a mean of 0.25 eV (2.6%) and at most 0.7 eV, which passes the limit of 5% that was set beforehand. Their deeper levels aren't checked.", "On 16 measured polarisabilities (of hydrides, halides, three metallocenes and OsO4), ωB97M-V is off by a mean of 0.31 Å³ (3.6%), which passes the limit of 6% that was set beforehand, as do its trends. It had no case like this one, so this counts as unchecked."], "doubts": ["Some of these results are doubtful; see the notes after them."], "vertical_ionisation_energy_eV": {"ωB97M-V": 10.22, "PBE0-D3(BJ)": 9.88, "r²SCAN-D4": 9.6, "B2GP-PLYP-D3(BJ)": 11.25}, "Hartree–Fock_orbitals_[binding_eV,kinetic_eV,electrons]": [[11.4, 41.1, 4, "moved to the ionisation energy"], [12.0, 24.1, 2], [13.2, 22.7, 2], [13.2, 25.9, 4], [13.6, 31.4, 4], [14.1, 33.5, 4], [14.6, 25.7, 2], [14.6, 41.2, 4], [14.8, 28.6, 2], [14.9, 42.0, 2], [15.9, 29.7, 4], [17.5, 29.2, 4], [18.2, 37.6, 2], [21.3, 48.3, 2], [26.3, 34.9, 4], [28.0, 49.1, 2], [29.2, 16.2, 6], [33.1, 46.1, 2], [60.7, 75.3, 6], [93.6, 41.6, 2], [306.5, 435.9, 8], [425.7, 602.0, 2]], "BEB_cross_section_Å²": {"12 eV": 0.389, "15 eV": 2.09, "20 eV": 7.38, "30 eV": 15.1, "50 eV": 21.8, "70 eV": 23.3, "100 eV": 22.9, "200 eV": 18.4, "500 eV": 10.8, "1000 eV": 6.58}, "its_peak": {"eV": 77, "Å²": 23.4}, "BEB_rate_coefficient_for_Maxwellian_electrons_m³_per_s": {"kT = 2 eV": {"value": 3.3e-16, "with_the_methods'_highest_and_lowest_ionisation_energies": [2.5e-16, 4.2e-16]}, "kT = 3 eV": {"value": 3.3e-15, "with_the_methods'_highest_and_lowest_ionisation_energies": [2.8e-15, 3.7e-15]}, "kT = 5 eV": {"value": 2.5e-14, "with_the_methods'_highest_and_lowest_ionisation_energies": [2.3e-14, 2.7e-14]}, "kT = 10 eV": {"value": 1.5e-13, "with_the_methods'_highest_and_lowest_ionisation_energies": [1.4e-13, 1.5e-13]}}, "on_G₀W₀'s_levels": {"G₀W₀_levels_[binding_eV,kinetic_eV,electrons,make-up]": [[10.5, 42.9, 4, "56% Cl 3p, 24% N 2p"], [11.2, 24.5, 2, "100% Cl 3p"], [12.0, 27.6, 4, "75% Cl 3p"], [12.1, 23.3, 2, "93% Cl 3p"], [12.5, 32.8, 4, "49% Cl 3p, 29% C 2p"], [12.9, 37.0, 4, "51% Cl 3p"], [13.2, 43.6, 4, "32% Cl 3p, 21% C 2p"], [13.3, 27.3, 2, "66% Cl 3p"], [13.5, 45.1, 2, "33% C 2p"], [13.9, 29.3, 2, "57% C 2p, 41% H 1s"], [14.7, 30.5, 4, "52% C 2p, 29% H 1s"], [16.0, 30.0, 4, "61% C 2p, 21% H 1s"], [16.4, 39.8, 2, "50% C 2p"], [18.6, 49.3, 2, "23% C 2p, 21% C 2s"], [23.1, 35.7, 4, "47% C 2s, 31% H 1s"], [23.9, 49.8, 2, "30% N 2s, 28% C 2s"], [24.5, 16.3, 6, "91% Cl 3s"], [27.8, 45.5, 2, "42% C 2s, 28% N 2s"], [51.5, 74.1, 6, "98% V 3p", "DFT's"], [79.1, 40.9, 2, "96% V 3s", "DFT's"], [280.5, 435.5, 8, "99% C 1s", "DFT's"], [393.7, 601.3, 2, "100% N 1s", "DFT's"]], "BEB_cross_section_Å²": {"12 eV": 0.397, "15 eV": 3.33, "20 eV": 9.55, "30 eV": 18.2, "50 eV": 25.2, "70 eV": 26.7, "100 eV": 26.0, "200 eV": 20.6, "500 eV": 12.1, "1000 eV": 7.3}, "its_peak": {"eV": 74, "Å²": 26.7}, "BEB_rate_coefficient_for_Maxwellian_electrons_m³_per_s": {"kT = 2 eV": 4.6e-16, "kT = 3 eV": 4.5e-15, "kT = 5 eV": 3.3e-14, "kT = 10 eV": 1.8e-13}, "agreement": "Its first level, at 10.49 eV, is 3% above ωB97M-V's vertical ionisation energy without its spin–orbit shift. Its peak is 14% above that on Hartree–Fock's levels, and its rate at kT = 3 eV is 35% above theirs."}, "in_ωB97M-V": {"dipole_moment_D": 4.39, "mean_polarisability_Å³": 20.7}, "atoms_in_ωB97X-D3(BJ)_Å": "V 0.000 0.000 0.000; C -1.548 -3.359 0.721; C -2.137 -1.950 0.855; C -3.338 -1.749 -0.076; C -2.490 -1.621 2.311; N -1.112 -1.014 0.441; H -2.300 -4.103 1.024; H -0.662 -3.472 1.363; H -1.252 -3.559 -0.319; H -3.057 -1.946 -1.121; H -3.716 -0.718 -0.006; H -4.146 -2.441 0.209; H -2.870 -0.592 2.396; H -3.266 -2.315 2.668; H -1.605 -1.719 2.956; Cl 0.453 1.168 1.751; Cl -0.867 1.170 -1.586; Cl 1.662 -1.200 -0.656", "notes_on_the_results": {"doubts": ["The double hybrid lies 1.03 eV outside the other functionals' range for the vertical ionisation energy. Either side may be wrong, as where one determinant describes a species badly.", "In the reference determinant of B2GP-PLYP-D3(BJ), V(NtBu)Cl3⁺ at the neutral's structure is a mixture of spins (⟨S²⟩ is 1.23, against 0.75 for a pure doublet), which makes B2GP-PLYP-D3(BJ) less sure."]}, "run_times": ["ωB97X-D3(BJ) relaxations of a neutral species, with its vibrations, and its single points in four functionals and with spin–orbit coupling, and its ions at that structure, its Hartree–Fock orbitals and its dipole in small fields, in PySCF (18 atoms): 2,153 s on 8 vCPUs (Intel Xeon).", "ωB97X-D3(BJ) single points of a neutral and its cation, with the neutral's Hartree–Fock orbitals and G0W0 levels, in PySCF (18 atoms): 342 s on 8 vCPUs (AMD EPYC)."]}